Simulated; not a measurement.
{"material": "amorphous Si₅₇B₂₅P₁₈ oxide", "family": "silicate glasses and oxynitrides", "design": {"base": "Si", "second": "P", "second_percent": 18, "third": "B", "third_percent": 25, "fourth": null, "fourth_percent": 0, "nitrogen": 0}, "nominal_atomic_percent": {"B": 8.43, "O": 66.27, "P": 6.07, "Si": 19.22}, "method": "The learned potential PET-MAD-S 1.6 cooled 6 melts of about 99 atoms (starting temperature 4400 to 4500 K) at 120 K/ps, with its pressure corrected to DFT's, to 45% of their starting temperature, and then to 300 K in a few ps. r²SCAN+rVV10 then relaxed each glass's atoms and volume at 0 K. Springs kept the hot anions from pairing. So fast a quench leaves more disorder than a real glass has, and the composition may really crystallise or unmix. VASP then calculated the cells in r²SCAN+rVV10 at one k-point, without spin. A cell counts as relaxed if no force is over 0.15 eV/Å. A learned potential proposes how the ions follow a strain or a field, and directions in which it slides are pinned. That can leave one cell's modulus a fifth too high. The moduli are Voigt's averages, an upper bound. Neighbours are counted within 1.32 times the cation's usual distance to its three nearest anions, and their means are over the cations. The mean bond length averages each kind of bond's median. The formation energy is from the elements' crystals and molecules, whose runs had their own cutoff and k-meshes, with no correction. The electrons' responses are plain r²SCAN's. The spectrum is of independent electrons on a finer mesh, with the empty bands raised by HSE06's shift. Tauc's line is fitted where α is 30,000 to 200,000 per cm, and no gap is given where it ends well below the cells' lowest transitions. The index is at 633 nm, from ε∞ in a finite field, with that spectrum's dispersion.", "check_against_measurements": {"summary": "Against measurements on dense films and bulk glasses of oxides and oxynitrides, this method's mean error, and its root-mean-square error in a change, were: density 1% low and 5% (45 cases); Young's modulus 18% low and 21% (29 cases); index 1% high and 3% (34 cases); dielectric constant κ 3% low and 37% (76 cases); Tauc gap 13% low and 23% (31 cases, and 1 with no value). Over amorphous materials of all sorts, they were 1% high and 2% for 50 bond lengths, and 1% high and 13% for 53 coordination numbers. No formation energy or thermal conductivity was compared.", "properties": {"density": {"bar": "met", "least_change_taken_as_resolved": "12%"}, "Young's modulus": {"bar": "missed, with an error in a change of 21% (23% among films), against a bar of 11% and 64% for predicting no change", "least_change_taken_as_resolved": "26%"}, "refractive index": {"bar": "missed, with an error in a change of 4.1% among films, against a bar of 3.5% and 19% for predicting no change", "least_change_taken_as_resolved": "7%"}, "dielectric constant κ": {"bar": "missed, with an error in a change of 37% (45% among films), against a bar of 15% and 90% for predicting no change", "least_change_taken_as_resolved": "57%"}, "Tauc gap": {"bar": "missed, with an error in a change of 23%, against a bar of 9% and 39% for predicting no change", "least_change_taken_as_resolved": "26%"}, "mean bond length": {"bar": "missed, with an error in a change of 2.7% among films, against a bar of 2% and 22% for predicting no change", "least_change_taken_as_resolved": "4%"}, "mean coordination number": {"bar": "missed, with an error in a change of 13% (15% among films), against a bar of 10% and 69% for predicting no change", "least_change_taken_as_resolved": "17%"}}}, "density_g_per_cm3": {"mean": 2.186, "standard_error": 0.029, "cells": 6}, "youngs_modulus_gpa": {"mean": 49.368, "standard_error": 3.43, "cells": 6}, "refractive_index": {"mean": 1.47, "standard_error": 0.008, "cells": 4}, "static_dielectric_constant": {"mean": 3.912, "standard_error": 0.092, "cells": 4}, "tauc_gap_ev": {"mean": 7.895, "standard_error": 0.138, "cells": 4}, "mean_coordination": {"mean": 3.785, "standard_error": 0.018, "cells": 6}, "mean_bond_length_angstrom": {"mean": 1.555, "standard_error": 0.002, "cells": 6}, "formation_energy_ev_per_atom": {"mean": -2.719, "standard_error": 0.003, "cells": 6}, "reuss_lower_bound_on_youngs_modulus_gpa": 40.38, "neighbours": {"B": {"O": {"number": 3.08, "median_distance_angstrom": 1.369}}, "O": {"B": {"number": 0.392, "median_distance_angstrom": 1.369}, "P": {"number": 0.366, "median_distance_angstrom": 1.553}, "Si": {"number": 1.168, "median_distance_angstrom": 1.617}}, "P": {"O": {"number": 4.0, "median_distance_angstrom": 1.553}}, "Si": {"O": {"number": 4.026, "median_distance_angstrom": 1.617}}}, "spectrum": {"note": "Near and below the gap it includes the defect states that so fast a quench leaves.", "photon_energy_ev": [6.9, 7.4, 7.9, 8.4, 8.9, 9.4, 9.9, 10.4, 10.9], "epsilon_2": [0.004, 0.014, 0.043, 0.107, 0.229, 0.495, 0.929, 1.367, 1.706]}, "notes_on_the_results": {"remarks": ["HSE06's highest filled and lowest empty levels at Γ, which may be a defect's, lie 6.51, 6.38, 6.69, 6.82 eV apart in the cells. It puts the six levels on each side of the gap 1.13 eV further apart, on average, than r²SCAN does.", "Tauc's line is fitted to the cells' mean r²SCAN spectrum of independent electrons, raised by that much, where α is 30,000 to 200,000 cm⁻¹. α first reaches 10,000 cm⁻¹ at 7.90 eV and 100,000 cm⁻¹ at 9.25 eV.", "The cells' own indices are 1.456, 1.483, 1.485, 1.454, and those cells' mean density is 2.185 g/cm³."]}, "run_times": ["melt and quench on the learned potential PET-MAD-S 1.6 (with VASP's single points, to correct its pressure), 6 runs (98 to 103 atoms): 6,171 to 9,609 s each on 4 vCPUs (AMD EPYC).", "r²SCAN+rVV10 relaxation in VASP, 6 runs (98 to 103 atoms): 312 to 1,054 s each on 16 vCPUs (AMD EPYC).", "r²SCAN response to a field in VASP, 4 runs (98 atoms): 762 to 2,089 s each on 16 vCPUs (AMD EPYC, Intel Xeon).", "r²SCAN response to a field in VASP (again, by damped steps, as the Born charges had missed their sum rule), 3 runs (98 atoms): 1,908 to 2,510 s each on 16 vCPUs (AMD EPYC).", "r²SCAN+rVV10 force constants in VASP, 4 runs (98 atoms): 414 to 795 s each on 16 vCPUs (AMD EPYC, Intel Xeon).", "r²SCAN+rVV10 elastic constants in VASP, 6 runs (98 to 103 atoms): 766 to 1,281 s each on 16 vCPUs (AMD EPYC).", "HSE06 levels in VASP, 4 runs (98 atoms): 135 to 158 s each on 16 vCPUs (AMD EPYC, Intel Xeon).", "r²SCAN optical spectrum in VASP, 4 runs (98 atoms): 509 to 790 s each on 16 vCPUs (AMD EPYC)."]}